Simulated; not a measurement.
{"formula": "GdPtF7", "space_group": "P2_1/c", "property": "altermagnetism and spin splitting", "method": {"name": "r²SCAN", "program": "dft", "known_error": "Its classing of a given order agreed with a second analysis for all 137 antiferromagnets in our tests, so it is as sure as the calculated order and structure."}, "notes": ["These values belong to the calculated collinear order, which may well not be the real one, and another order would have others.", "In the calculated order, spins are opposed in all of the Gd–Gd pairs at 4.22 Å and in none at 5.49 Å. The real crystal's pattern can be another.", "The values leave out spin–orbit coupling.", "The remaining notes are on the crystal's structure and ground state.", "The gap of a halide in r²SCAN is typically 25 to 35% too narrow, by our tests.", "With spin–orbit coupling a gap in r²SCAN is usually too narrow, so it needn't be nearer the real one than the gap without.", "r²SCAN can choose the wrong magnetic order, or give one to a crystal that really has none."], "caution": "Some of these results are doubtful; see the notes after them.", "values": {"is_altermagnet": false, "largest_spin_moment_within_a_sphere_μB": 6.84, "best_other_order_less_best_altermagnet_meV_per_magnetic_atom": 0.0}, "structure": {"cell": {"a": 8.916, "b": 5.493, "c": 12.008, "beta": 117.96}, "sites": [["Gd", "4e", 0.1874, 0.2386, 0.264], ["Pt", "4e", 0.2721, 0.7426, 0.0424], ["F", "4e", 0.0264, 0.7452, 0.9504], ["F", "4e", 0.0355, 0.5995, 0.7312], ["F", "4e", 0.2572, 0.5581, 0.1744], ["F", "4e", 0.275, 0.0374, 0.1318], ["F", "4e", 0.2766, 0.0588, 0.4594], ["F", "4e", 0.2924, 0.5675, 0.414], ["F", "4e", 0.4824, 0.2288, 0.3617]], "relaxed_in": "r²SCAN", "starting_structure": "a calculated one from the Materials Project"}, "ground_state": {"method": "r²SCAN", "program": "dft", "energy_above_hull_meV_per_atom": 0, "magnetic_order": "antiferromagnetic", "kind_of_order_is_decided_in_this_method": false}, "notes_on_the_results": {"notes": ["It isn't an altermagnet, since an inversion takes one spin's atoms to the other's, which makes the two spins' bands the same at every k-point. Of the orders that were searched, the best altermagnet lies within 0.5 meV per Gd of it, which is too close to rank. That compares the best order of each sort on the structure and k-points of the search's rougher runs, and so leaves out what each gains by relaxing.", "The remaining notes are on the crystal's structure and ground state.", "The magnetic order is undecided, since the lowest states are too close to rank with confidence.", "The ground state's band edges weren't searched for again with spin–orbit coupling, so its gap with that may be too wide."]}}